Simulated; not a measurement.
{"formula": "Fr4FeSbCl12", "space_group": "P4/mmm", "property": "relaxed structure and formation energy", "method": {"name": "r²SCAN+U+rVV10 (U = 2.5 eV on Fe)", "program": "dft", "known_error": "On oxides and halides with a U in our tests, it missed measured formation enthalpies by 0.03 eV per atom and volumes by 2% on average."}, "notes": ["DFT took every step of the relaxation. No distortion of lower symmetry was looked for, except any that an order of spins or orbitals brings, so the crystal may be unstable against one.", "The values with spin–orbit coupling rest on a further run, with no atom moved and the spins started along c. All the others leave it out.", "The hull is built from a list of measured and predicted phases of these elements, in the same method. Most of those were relaxed by a learned potential and then loosely by DFT, which in a few left the potential's cell as it was.", "The energies of the metals with a U, and of O₂, F₂ and Cl₂, each have a shift that is fitted to measured formation enthalpies.", "A label such as Cl1 counts that element's sites, in the structure's order.", "Our list of phases has no other structure of this formula, so none was compared.", "Nearly all the compounds of Fr from which the hull is built are copies of like elements' compounds, so a missing competing phase is likelier than usual.", "Francium has no stable isotope, so this crystal is radioactive.", "In our tests on five chlorides and bromides, the gap in r²SCAN with a U was up to 1.5 eV too narrow.", "r²SCAN+U+rVV10 can choose the wrong magnetic order, or give one to a crystal that really has none."], "values": {"formation_energy_eV_per_atom": -1.609, "energy_above_hull_meV_per_atom": 0, "band_gap_eV": 1.0, "density_g_per_cm3": 4.45, "volume_Å3_per_atom": 30.99, "magnetic_order": "antiferromagnetic", "kind_of_order_is_decided_in_this_method": true, "net_moment_μB_per_formula_unit": 0.0, "formation_energy_with_spin_orbit_eV_per_atom": -1.606, "band_gap_with_spin_orbit_eV": 1.01, "dimensions_of_bonding": 3, "is_polar": false, "nearest_neighbours_Å": {"Sb–Cl": 2.4, "Fe–Cl": 2.41, "Fr–Cl": 3.52}, "neighbours": {"Fr": "12 Cl at 3.52 to 3.82 Å [FrCl₁₂ cuboctahedron]", "Fe": "6 Cl (4 at 2.41 and 2 at 2.43 Å) [FeCl₆ octahedron]", "Sb": "6 Cl at 2.40 Å [SbCl₆ octahedron]", "Cl1 and Cl3": "1 Fe at 2.41 to 2.43 Å and 4 Fr at 3.52 to 3.68 Å", "Cl2 and Cl4": "1 Sb at 2.40 Å and 4 Fr at 3.70 to 3.82 Å"}, "lowest_mixture_of_other_formulas": [{"formula": "FrSbCl6", "space_group": "C2/c", "share_of_atoms": 0.444, "formation_energy_eV_per_atom": -1.294, "structure_is_by_analogy": true}, {"formula": "Fr3Fe2Cl9", "space_group": "P6_3/mmc", "share_of_atoms": 0.389, "formation_energy_eV_per_atom": -1.666, "structure_is_by_analogy": true}, {"formula": "FrCl", "space_group": "Pm-3m", "share_of_atoms": 0.167, "formation_energy_eV_per_atom": -2.21, "structure_is_by_analogy": true}], "energy_above_that_mixture_meV_per_atom": -17}, "structure": {"cell": {"a": 7.353, "c": 10.319}, "sites": [["Fr", "4i", 0, 0.5, 0.2294], ["Fe", "1a", 0, 0, 0], ["Sb", "1d", 0.5, 0.5, 0.5], ["Cl", "2g", 0, 0, 0.2352], ["Cl", "2h", 0.5, 0.5, 0.2679], ["Cl", "4j", 0.2321, 0.2321, 0], ["Cl", "4k", 0.2693, 0.2693, 0.5]], "relaxed_in": "r²SCAN+U+rVV10 (U = 2.5 eV on Fe)", "before_relaxation": {"source": "a guess, made by putting other elements into another crystal's structure, with its cell estimated from like compounds, by learned potentials and a fit to DFT's volumes", "space_group": "P4/mmm", "cell": {"a": 7.5, "c": 10.746}, "sites": [["Fr", "4i", 0, 0.5, 0.2202], ["Fe", "1a", 0, 0, 0], ["Sb", "1d", 0.5, 0.5, 0.5], ["Cl", "2g", 0, 0, 0.228], ["Cl", "2h", 0.5, 0.5, 0.274], ["Cl", "4j", 0.2312, 0.2312, 0], ["Cl", "4k", 0.2712, 0.2712, 0.5]]}}, "notes_on_the_results": {"notes": ["The formation energy is relative to bcc Fr (a calculated form, as the solid has never been made), Fe's fitted energy, rhombohedral Sb and Cl₂'s fitted energy.", "The relaxed crystal is itself among the listed phases, one built by analogy with a form of Cs₄FeSbCl₁₂.", "Occupations of the d shells' natural orbitals, out of 1 for each spin, with U = 2.5 eV on Fe: Fe, majority 1.00 × 5 and minority 0.33 × 2, 0.07 × 3.", "Whether the band gap is direct is left open, since the calculated cell, of 36 atoms, is nearly 8 copies of a smaller one, whose bands it folds together."]}, "run_times": {"relaxation_and_ground_state": ["r²SCAN+U+rVV10 single point, 5 runs (18 atoms): from 41 s (36 k-points, light settings) to 1.9 min (36 k-points, spin-polarised) on 4 vCPUs, summing to 5.3 min.", "r²SCAN+U+rVV10 single point, 8 runs (spin-polarised): from 43 s to 82 s (both of those: 36 atoms, 16 k-points, light settings) on 16 vCPUs (Intel Xeon), summing to 8.5 min.", "r²SCAN+U+rVV10 relaxation (18 atoms, 36 k-points, spin-polarised, 9 steps): 4.0 min on 16 vCPUs (Intel Xeon).", "r²SCAN+U+rVV10 single point with band energies, 3 runs (36 atoms, spin-polarised): from 56 s (36 k-points, bands at 18 k-points) to 3.0 min (36 k-points, bands at 35 k-points) on 16 vCPUs, summing to 5.6 min.", "r²SCAN+U+rVV10+SOC single point with band energies (36 atoms, 3×3×3 k-mesh, bands at 12 k-points): 6.2 min on 32 vCPUs (AMD EPYC).", "Together these used 8.5 vCPU-hours."]}}